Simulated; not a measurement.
{"formula": "PtCu2Zn", "space_group": "Pmmn", "property": "relaxed structure and formation energy", "method": {"name": "r²SCAN", "program": "our DFT code", "known_error": "On alloys and other crystals with few anions or none in our tests, it missed measured formation enthalpies by 0.05 eV per atom and volumes by 1.5% on average. Its competing phases and elements may have used any of our builds. Put on one zero, their energies agreed within 0.13 meV per atom in nine of ten, but about one magnetic run in fifty ended in another state."}, "notes": ["A learned potential took the relaxation's first steps, and DFT finished it. No distortion of lower symmetry was looked for, except any that an order of spins or orbitals brings, so the crystal may be unstable against one.", "The values with spin–orbit coupling rest on a further run, with no atom moved. All the others leave it out. In our tests on six compounds, our DFT code and VASP differed by 0.01 eV per atom on average in the coupling's effect on the formation energy.", "The hull is built from a list of measured and predicted phases of these elements, in the same method. Most of those were relaxed by a learned potential and then loosely by DFT, which in a few left the potential's cell as it was.", "In our tests the cohesive energies of 22 transition metals missed by 0.4 eV per atom on average, and a compound carries its elements' errors in proportion.", "The states at the Fermi level are averaged over about 0.1 eV.", "The formation energy is relative to fcc Pt, fcc Cu and hcp Zn."], "values": {"formation_energy_eV_per_atom": -0.28, "energy_above_hull_meV_per_atom": 54, "cohesive_energy_eV_per_atom": 4.01, "band_gap_eV": 0.0, "states_at_fermi_level_per_eV_per_atom": 0.3, "unenhanced_sommerfeld_coefficient_mJ_per_K2_per_mol_of_atoms": 0.72, "density_g_per_cm3": 12.44, "volume_Å3_per_atom": 12.93, "magnetic_order": "none", "formation_energy_with_spin_orbit_eV_per_atom": -0.265, "band_gap_with_spin_orbit_eV": 0.0, "states_at_fermi_level_with_spin_orbit_per_eV_per_atom": 0.31, "dimensions_of_bonding": 3, "is_polar": false, "nearest_neighbours_Å": {"Cu–Cu": 2.59, "Pt–Zn": 2.61}, "neighbours": {"Pt": "4 Zn (2 at 2.61 and 2 at 2.63 Å) and 8 Cu (6 at 2.64 and 2 at 2.69 Å) [anticuboctahedron]", "Cu": "4 Cu (2 at 2.59, 1 at 2.60 and 1 at 2.62 Å), 4 Zn (1 at 2.62, 2 at 2.64 and 1 at 2.70 Å) and 4 Pt (3 at 2.64 and 1 at 2.69 Å) [anticuboctahedron]", "Zn": "4 Pt (2 at 2.61 and 2 at 2.63 Å) and 8 Cu (2 at 2.62, 4 at 2.64 and 2 at 2.70 Å) [anticuboctahedron]"}, "shortest_distances_of_other_pairs_Å": {"Pt–Pt": 3.7, "Zn–Zn": 3.71}, "lowest_mixture_of_other_formulas": [{"formula": "PtZn", "space_group": "P4/mmm", "share_of_atoms": 0.5, "formation_energy_eV_per_atom": -0.632, "structure_is_from": "the Materials Project"}, {"formula": "Cu", "share_of_atoms": 0.5}], "energy_above_that_mixture_meV_per_atom": 36}, "structure": {"origin_choice": 2, "cell": {"a": 4.279, "b": 5.214, "c": 4.636}, "sites": [["Pt", "2a", 0.25, 0.25, 0.1639], ["Cu", "4e", 0.25, 0.5008, 0.6574], ["Zn", "2b", 0.25, 0.75, 0.1672]], "relaxed_in": "r²SCAN", "before_relaxation": {"source": "a calculated one from the Open Quantum Materials Database", "space_group": "Pmmn", "origin_choice": 2, "cell": {"a": 4.324, "b": 5.284, "c": 4.669}, "sites": [["Pt", "2a", 0.25, 0.25, 0.1659], ["Cu", "4e", 0.25, 0.5008, 0.6585], ["Zn", "2b", 0.25, 0.75, 0.1661]]}}, "notes_on_the_results": {"notes": ["The crystal lies 54 meV per atom above another structure of this formula, one built by analogy in space group P4/mmm. That structure has a formation energy of −0.333 eV per atom and 12.9 Å³ per atom, and is listed with 4 atoms in its primitive cell. On its own mesh of k-points, that structure's gap is zero in r²SCAN.", "No lower state came from starting with parallel spins."]}, "run_times": {"relaxation_and_ground_state": ["The learned potential PET-MAD, first guess at the structure, which DFT may not use (8 atoms): 10 s on 4 vCPUs (Intel Xeon).", "Our DFT code, r²SCAN single point, 5 runs (8 atoms): from 15 s (300 k-points, light settings) to 36 s (864 k-points) on 4 vCPUs (Intel Xeon), summing to 1.9 min.", "Our DFT code, r²SCAN relaxation, 2 runs (8 atoms): 5 s (360 k-points, 6 steps) and 27 s (864 k-points, 4 steps) on 16 vCPUs.", "Our DFT code, r²SCAN single point with band energies (8 atoms, 420 k-points, bands at 360 k-points): 5 s on 16 vCPUs (AMD EPYC).", "Our DFT code, r²SCAN single point with density of states (8 atoms, 216 k-points, 1,728-point k-mesh for the density of states): 9 s on 16 vCPUs (Intel Xeon).", "Our DFT code, r²SCAN+SOC single point with density of states (8 atoms, 216 k-points, 1,728-point k-mesh for the density of states): 16 s on 16 vCPUs (AMD EPYC).", "Together these used 25 vCPU-minutes."]}}